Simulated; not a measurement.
{"step": "HfH(cyclo[CCHCHCHCH])Cp(NH)* → Hf(cyclo[CCHCHCHCH])Cp(NH)* + H*", "abbreviations": {"Cp": "cyclopentadienyl, C5H5"}, "face": "HfN(100)", "about": "Part of a network of reactions for the thermal atomic layer deposition of HfN on itself. The slab was cut from the crystal at rev-vdW-DF2's lattice (a = 4.529 Å), and is 6.9 Å thick, with its lowest 50% of atoms held and Hf and N outermost. In rev-vdW-DF2 it had the lowest surface energy of 6 endings with the film's own formula, of 6 low-index faces that aren't polar, each in its smallest cell. In rev-vdW-DF2's tests of this slab with Cl, CO and an adatom, a finer k-mesh than the energies' moved an energy of adsorption by up to 0.02 eV (1.1%), a wider cell (where the site was the same) by 0.01 eV (0.6%), and more held layers by 0.07 eV (3.0%), where the percentages are of those energies' mean size. Its low work function can bring the program's warning of density in the vacuum, but 7.5 Å more vacuum moved the energies of NH₃, NH₂ and Br by at most 0.001 eV (0.1% of their binding). Vibrations are taken on a rigid slab, so by the reduced mass the stretch of a bond to one of its N, other than H's, can be a quarter or more too low.", "method": "Plane-wave PAW DFT in our DFT code. rev-vdW-DF2 made the structures and vibrations, from starts that learned potentials proposed, and r²SCAN+rVV10, optB88-vdW and RPBE are single points on those structures. optB88-vdW is close kin to rev-vdW-DF2, so their agreement shows little, and RPBE has no dispersion, so it binds large fragments too weakly. A star marks what is adsorbed. Each fragment is alone in its cell on a clean face, where a film that grows is crowded and rough. Energies are electronic, with no zero-point energy unless they say so. The slab is Hf60N60, with its lowest 60 atoms held, in a cell of 1.54 nm² by 27.5 Å, with a dipole correction. Its k-mesh is 2×2 shifted for structures and 3×3 shifted for energies, which are extrapolated from a Gaussian smearing of 0.2 eV. Each energy had a search for lower electronic states. rev-vdW-DF2's also tested for a magnet, and the other methods have spin only where it found one. Wavenumbers are with the slab held still, so by the reduced mass the stretch of a bond to one of its atoms is too low, by up to about half where that atom is much the lighter. Reactants and products are each at their lowest found, and apart, from runs that aren't among those timed here. Atoms count as bonded within 1.22 times the sum of their covalent radii plus 0.1 Å, and hollows of different stacking aren't told apart.", "search": "The learned potential PET-MAD began 18 scans and 40 guesses with the bonds half made, and refined the lowest, which it also tried at 24 other places. Another learned potential climbed from 32 copies of the lowest tops. DFT tried 3 of the lowest paths, and a lower one may exist. Moves between sites and conformers are taken to be faster than the step. One calculator jumped between all these structures, which is the likely cause of any warning on its trajectory's energy.", "known_errors": ["Against 15 barriers of small molecules on Ru, Rh, Ir and NiAl, derived from measurements (three are those of functionals that match molecular beams, one of them RPBE), the mean absolute error was 0.41 eV (46% of the mean size) in rev-vdW-DF2, 0.50 (55%) in r²SCAN+rVV10, 0.35 (39%) in optB88-vdW and 0.16 (18%) in RPBE. On average rev-vdW-DF2 put the 7 from the gas 0.56 eV (77%) too low, the 5 splittings on the surface 0.29 eV (31%) too low and the 3 recombinations 0.28 eV (22%) too high. In rev-vdW-DF2, 29 differences between them of over 0.2 eV (0.87 on average) were 58% off, and 86% had the right sign. So rev-vdW-DF2 missed our pass mark (0.2 eV and 25%, with differences under 50% off and 85% right in sign). RPBE met it. Trends between faces are barely tested. No measured case had a halogen, a precursor or a large ligand, or was on Mo or a silicide.", "In all 26 whole reactions that were checked against tabulated enthalpies (of metal halides, carbonyls and RuO₄), all four methods put the way from the gaseous precursor to the film too far uphill, by a mean 1.6 to 1.9 eV a molecule (47% to 57% of the mean size). Their spread doesn't show this error, and how it's shared among the steps is unknown.", "A random 162 steps were searched again on PET-MAD alone, about three times as hard and from another seed. In rev-vdW-DF2 its top was over 0.1 eV lower (about 14% of a typical barrier) in 24, and that much higher in 11. Only 10 of the lower ones were converged saddles that lead to the products, and those were at most 0.5 eV lower.", "As a test of the program alone, VASP made r²SCAN+rVV10 single points on the same structures for 1099 steps of smaller fragments without spin. Its barriers differed from our DFT code's by a mean 0.004 eV (0.6% of their mean size), and by at most 0.03."], "outcome": "The top is a saddle that was converged on DFT's forces, with a negative curvature along its mode. DFT relaxations from its two sides gave the structures before and after it. Those could stop at 0.05 eV/Å, so either may be a shelf and no true minimum.", "top_above_the_reactants_eV": {"rev-vdW-DF2": 0.67, "r²SCAN+rVV10": 0.72, "optB88-vdW": 0.68, "RPBE": 0.76, "range": "0.09 eV, 13% of their mean size (0.05 eV without RPBE)"}, "reaction_energy_eV": {"rev-vdW-DF2": 0.41, "r²SCAN+rVV10": 0.37, "optB88-vdW": 0.4, "RPBE": 0.55, "range": "0.18 eV, 42% of their mean size (0.04 eV without RPBE)", "signs": "agree"}, "rates": {"about": "By transition-state theory, at kT/h over the highest in free energy of the top and the two sides, with no tunnelling, diffusion or count of equivalent paths. Where two fragments meet, a constant is per site, and is to be multiplied by both coverages. The adsorbate's atoms vibrate harmonically on a rigid slab, with imaginary modes and those under 50 cm⁻¹ raised to that, which understates the entropy of what is loosely bound.", "°C": [200, 300, 400], "forward": {"rev-vdW-DF2_zero_point_change_to_the_top_eV": -0.07, "rev-vdW-DF2_prefactor_over_the_top_at_300_°C_per_s": "6.2e+12", "log10_rate_constant_per_s": {"rev-vdW-DF2": [6.4, 7.5, 8.3], "r²SCAN+rVV10": [5.9, 7.1, 8.0], "optB88-vdW": [6.3, 7.5, 8.3], "RPBE": [5.4, 6.8, 7.7], "range": [1.0, 0.7, 0.6], "range_without_RPBE": [0.5, 0.4, 0.3]}}, "backward": {"rev-vdW-DF2_zero_point_change_to_the_top_eV": 0.0, "rev-vdW-DF2_prefactor_over_the_top_at_300_°C_per_s": "5.9e+12", "log10_rate_constant_per_s": {"rev-vdW-DF2": [9.9, 10.4, 10.8], "r²SCAN+rVV10": [9.1, 9.7, 10.2], "optB88-vdW": [9.7, 10.3, 10.6], "RPBE": [10.5, 10.9, 11.2], "range": [1.4, 1.2, 1.0], "range_without_RPBE": [0.8, 0.7, 0.6]}}}, "in_rev-vdW-DF2": {"apart": {"HfH(cyclo[CCHCHCHCH])Cp(NH)*": "Hf to 4 Hf and 1 N; C to 1 Hf; H to 1 Hf; N to 1 Hf", "Hf(cyclo[CCHCHCHCH])Cp(NH)*": "Hf to 4 Hf and 1 N; C to 1 Hf; N to 1 Hf", "H*": "H to 1 Hf"}, "along_the_path": {"before": {"eV_against_the_top_on_the_structures_mesh": -0.65, "parting_Hf1–H21_Å": 2.05, "bonded": "Hf to 4 Hf and 1 N; C to 1 Hf; H to 1 Hf; N to 1 Hf"}, "top": {"eV_against_the_top_on_the_structures_mesh": 0.0, "parting_Hf1–H21_Å": 3.33, "bonded": "Hf to 4 Hf and 1 N; C to 1 Hf; H to 1 Hf; N to 1 Hf"}, "after": {"eV_against_the_top_on_the_structures_mesh": -0.41, "parting_Hf1–H21_Å": 4.91, "bonded": "Hf to 4 Hf and 1 N; C to 1 Hf (×2); H to 1 Hf; N to 1 Hf"}}, "at_the_top": {"bonds_to_the_slab_Å": {"Hf1–N(s)": [2.25], "Hf1–Hf(s)": [3.14, 3.15, 3.31, 3.5], "C12–Hf(s)": [2.34], "H21–Hf(s)": [2.01], "N22–Hf(s)": [2.07]}, "own_bonds_Å": {"Hf1–C2": 2.53, "Hf1–C4": 2.52, "C2–C4": 1.43, "Hf1–C6": 2.52, "C4–C6": 1.42, "Hf1–C8": 2.53, "C6–C8": 1.42, "Hf1–C10": 2.52, "C2–C10": 1.42, "C8–C10": 1.42, "Hf1–C12": 2.32, "C12–C13": 1.46, "C13–C15": 1.42, "C15–C17": 1.42, "C12–C19": 1.46, "C17–C19": 1.42, "Hf1–N22": 2.03}, "bader_charge_e": -1.54, "bader_charges_e": {"Hf1": 1.9, "C2": -0.16, "C4": -0.19, "C6": -0.13, "C8": -0.15, "C10": -0.14, "C12": -0.64, "C13": -0.18, "C15": -0.13, "C17": -0.12, "C19": -0.17, "N22": -1.43}, "work_function_eV": {"clean": 2.87, "with_it": 3.35}, "d_band_centre_of_the_bonded_atoms_when_clean_eV": 1.44, "largest_move_of_a_slab_atom_Å": 0.27, "wavenumbers_cm-1": "215i 41 47 64 74 79 117 131 146 169 207 214 226 264 269 283 326 476 518 580 594 605 606 640 676 709 733 755 766 770 773 810 814 829 830 831 838 860 870 987 997 1000 1009 1034 1045 1050 1086 1113 1115 1191 1238 1241 1315 1350 1356 1380 1383 1417 1423 3042 3059 3079 3096 3104 3130 3137 3144 3153 3441", "structure_Å": "Hf1 0.00 0.00 2.32; C2 -1.88 -1.00 3.68; H3 -2.54 -1.73 3.21; C4 -2.06 0.41 3.71; H5 -2.92 0.96 3.30; C6 -0.98 0.98 4.43; H7 -0.83 2.04 4.63; C8 -0.12 -0.08 4.84; H9 0.81 0.03 5.40; C10 -0.68 -1.30 4.37; H11 -0.25 -2.29 4.50; C12 1.95 -1.27 2.28; C13 2.12 -2.71 2.43; H14 1.27 -3.40 2.48; C15 3.46 -3.02 2.74; H16 3.85 -4.00 3.02; C17 4.19 -1.80 2.77; H18 5.24 -1.69 3.06; C19 3.29 -0.75 2.47; H20 3.52 0.32 2.55; H21 -1.03 -3.09 1.64; N22 0.88 1.82 2.18; H23 1.06 2.47 2.95; Hf(s) -2.23 1.26 -0.07; Hf(s) 0.93 2.05 0.13; Hf(s) -1.41 -1.94 0.04; Hf(s) 1.74 -1.11 -0.04; N(s) -0.23 0.08 0.09"}}, "notes": ["Whatever has over nine atoms other than H is in a wider cell than the rest. Each energy is taken against its own cell's clean slab."], "run_times": ["a search for a fragment's poses with the learned potential PET-MAD (143 atoms): 1,313 s on 16 vCPUs (Intel Xeon).", "a search for a step's saddles with the learned potential PET-MAD (143 atoms): 2,031 s on 16 vCPUs (AMD EPYC).", "rev-vdW-DF2 search for a saddle and its ends in our DFT code, with the learned potential PET-MAD choosing the steps, 2 runs (143 atoms): 2,150 to 5,656 s each on 16 vCPUs (AMD EPYC, Intel Xeon).", "rev-vdW-DF2 relaxation of a slab in our DFT code (120 atoms): 125 s on 16 vCPUs (AMD EPYC).", "a run of our DFT code that needed more memory, 2 runs (120 to 143 atoms): 302 to 345 s each on 16 vCPUs (AMD EPYC, Intel Xeon).", "rev-vdW-DF2 single point on a slab in our DFT code, with a search for lower electronic states, 2 runs (120 to 143 atoms): 621 to 1,102 s each on 32 vCPUs (AMD EPYC, Intel Xeon).", "r²SCAN+rVV10 single point on a slab in our DFT code, with a search for lower electronic states, 2 runs (120 to 143 atoms): 994 to 1,519 s each on 16 vCPUs (Intel Xeon).", "optB88-vdW single point on a slab in our DFT code, with a search for lower electronic states, 2 runs (120 to 143 atoms): 323 to 392 s each on 16 vCPUs (Intel Xeon).", "RPBE single point on a slab in our DFT code, with a search for lower electronic states, 2 runs (120 to 143 atoms): 226 to 268 s each on 16 vCPUs (Intel Xeon).", "rev-vdW-DF2 single point on a slab in our DFT code, with a search for lower electronic states (120 atoms): 122 s on 16 vCPUs (AMD EPYC).", "searches for saddles and their ends with a learned potential, and not DFT (143 atoms): 16 s on one shared H100.", "rev-vdW-DF2 force constants of an adsorbate by finite differences in our DFT code, 4 runs (143 atoms): 1,765 to 5,038 s each on 16 vCPUs (AMD EPYC, Intel Xeon)."]}